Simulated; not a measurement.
{"formula": "FeAsS", "space_group": "P2_1/c", "property": "electric field gradients and quadrupole couplings", "method": {"name": "r²SCAN", "program": "dft", "known_error": "In our tests on 74 crystals, 83 quadrupole couplings of various elements lay typically 10% from the measured ones, and within 25% four times in five, though small ones can be far off."}, "notes": ["The gradients are for atoms at rest. Vzz is the tensor's principal value of largest size. A coupling is the size of eQVzz/h, for the isotope's tabulated quadrupole moment Q (Stone, IAEA, INDC(NDS)-0833, 2021)."], "structure": {"cell": {"a": 5.697, "b": 5.643, "c": 5.715, "beta": 111.72}, "sites": [["Fe", "4e", 0.2126, 0.0087, 0.2038], ["As", "4e", 0.3527, 0.6304, 0.1288], ["S", "4e", 0.1524, 0.1304, 0.8225]], "relaxed_in": "r²SCAN", "starting_structure": "a measured one from the Crystallography Open Database"}, "values": {"sites": {"Fe": {"Vzz_1e21_V_per_m2": -5.84, "asymmetry": 0.26}, "As": {"Vzz_1e21_V_per_m2": 24.4, "asymmetry": 0.22, "Vzz_axis": "towards a neighbouring S", "isotope": "75As", "quadrupole_coupling_size_MHz": 183, "highest_NQR_line_MHz": 92.4}, "S": {"Vzz_1e21_V_per_m2": -5.37, "asymmetry": 0.56, "isotope": "33S", "quadrupole_coupling_size_MHz": 9.01, "highest_NQR_line_MHz": 4.73}}}, "ground_state": {"method": "r²SCAN", "program": "dft", "energy_above_hull_meV_per_atom": 5, "magnetic_order": "none"}, "notes_on_the_results": {"notes": ["By Löwdin's projections, As's p orbital along the axis of Vzz holds 0.89 electrons, and the two across it 1.23 each on average. These counts move charge from anions to cations, so they compare only between sites with like neighbours, and to about 0.03 electron. They can explain a change of tens of percent in a gradient, but no smaller one.", "The remaining notes are on the crystal's structure and ground state.", "At its size, the gap in r²SCAN is typically 20 to 40% too narrow, by our tests, and can be under half the real one."]}, "run_times": {"this_property": ["r²SCAN single point with electric field gradients (12 atoms, 252 k-points): 14 s on 4 vCPUs (AMD EPYC).", "r²SCAN single point (12 atoms, 252 k-points): 24 s on 4 vCPUs (AMD EPYC).", "Together these used 2.5 vCPU-minutes."]}}